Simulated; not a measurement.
{"formula": "CrTaO4", "space_group": "C2/m", "property": "effective masses", "method": {"name": "r²SCAN+U without spin–orbit coupling or phonons, as the bare bands' conductivity masses, averaged over each edge's carriers at 300 K", "program": "The DFT code and BoltzTraP2 26.3.1", "known_error": "We have no test on magnets, whose masses depend strongly on the functional and the U."}, "notes": ["A carrier's mass is the harmonic mean over directions.", "The distance to the next band is the least at one k-point, among the states within 0.1 eV of the edge.", "The moments are held in their order, which a real crystal may have lost at 300 K. Another order, even of nearly the same energy, can halve or double a heavy mass.", "Values are capped at 50 mₑ. A heavier mass is only rough, and the interpolation's noise can make it far too light.", "These masses can depend strongly on the U, and with the same U two codes differed by a quarter in one of our tests. Real carriers in such a crystal may hop as small polarons, which are left out.", "The remaining notes are on the crystal's structure and ground state.", "In our tests on oxides, the gap in r²SCAN with a U missed measured ones by 0.5 eV on average, and was about as often too wide as too narrow.", "r²SCAN+U can choose the wrong magnetic order, or give one to a crystal that really has none."], "caution": "The crystal's structure or ground state is in some doubt; see the notes after the results.", "structure": {"cell": {"a": 12.336, "b": 3.877, "c": 6.581, "beta": 107.75}, "sites": [["Cr", "4i", 0.2034, 0, 0.3179], ["Ta", "4i", 0.1053, 0, 0.7269], ["O", "4i", 0.0552, 0, 0.3656], ["O", "4i", 0.1423, 0, 0.0137], ["O", "4i", 0.2602, 0, 0.6445], ["O", "4i", 0.364, 0, 0.301]], "relaxed_in": "r²SCAN+U (U = 1 eV on Cr)", "starting_structure": "a calculated one from the Alexandria database"}, "values": {"electron_mass_mₑ": 1.4, "electron_masses_by_direction_mₑ": {"along b": 0.57, "along a": 2.2, "normal to the ab plane": "over 50"}, "electron_density_of_states_mass_mₑ": 2.1, "effective_density_of_conduction_states_at_300_K_per_cm3": 7.8e+19, "distance_to_the_next_conduction_band_of_its_spin_eV": 0.09, "hole_mass_mₑ": 1.6, "hole_masses_by_direction_mₑ": {"along b": 0.67, "along a": 2.6, "normal to the ab plane": "over 50"}, "hole_density_of_states_mass_mₑ": 2.5, "effective_density_of_valence_states_at_300_K_per_cm3": 9.8e+19, "distance_to_the_next_valence_band_of_its_spin_eV": 0.27}, "ground_state": {"method": "r²SCAN+U", "program": "dft", "energy_above_hull_meV_per_atom": 16, "magnetic_order": "antiferromagnetic"}, "notes_on_the_results": {"notes": ["Electrons: 0.57 mₑ along b, 2.21 along a and 120 normal to the ab plane, with a harmonic mean of 1.36. Their density-of-states mass, with all bands and valleys, is 2.14 mₑ. At the edge's own wavevector, the next band of its spin lies 0.20 eV higher. Among the states within 0.1 eV of the edge, that vertical distance falls to about 0.09 eV.", "Holes: 0.67 mₑ along b, 2.65 along a and 280 normal to the ab plane, with a harmonic mean of 1.60. Their density-of-states mass, with all bands and valleys, is 2.47 mₑ. At the edge's own wavevector, the next band of its spin lies 0.37 eV lower. Among the states within 0.1 eV of the edge, that vertical distance falls to about 0.27 eV.", "The magnetic cell is twice as large as the crystal's primitive cell. That folds the bands, so the next band can be the same one, brought from another wavevector.", "The remaining notes are on the crystal's structure and ground state.", "The crystal lies 16 meV per atom above another structure of this formula, one from the Materials Project in space group I4_1md."]}, "run_times": {"this_property": ["r²SCAN+U single point with band energies, 5 runs (24 atoms, 144 k-points, spin-polarised): from 25 s (bands at 64 k-points) to 95 s (bands at 320 k-points) on 16 vCPUs (AMD EPYC), summing to 5.0 min.", "BoltzTraP2, band interpolation and Boltzmann transport (24 atoms, 14 bands, 436 irreducible k-points): 12 s on 4 vCPUs (AMD EPYC).", "Together these used 81 vCPU-minutes."]}}